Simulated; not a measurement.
{"formula": "Hf3ZrSe8", "space_group": "R-3m", "property": "spin–orbit splittings at the band edges", "method": {"name": "r²SCAN with spin–orbit coupling", "program": "dft", "known_error": "In our tests on 11 semiconductors with no atom heavier than tellurium, r²SCAN's split-off energies were typically 5% under the measured ones (in Carrier and Wei, arXiv:cond-mat/0403409), while its gaps are usually too narrow, and its spin splittings have had only one test against measurement (Sakano et al., arXiv:1205.3005)."}, "notes": ["The bands, and so the gap, were made self-consistent with spin–orbit coupling, with no atom moved.", "The crystal has an inversion, which with time reversal keeps every level twofold, so no band's spins are split.", "The remaining notes are on the crystal's structure and ground state.", "With spin–orbit coupling a gap in r²SCAN+rVV10 is usually too narrow, so it needn't be nearer the real one than the gap without."], "caution": "The crystal's structure or ground state is in some doubt; see the notes after the results.", "values": {"r²SCAN_gap_without_the_coupling_eV": 0.64, "r²SCAN_gap_with_the_coupling_eV": 0.47, "valence_top_at": "Γ", "conduction_bottom_at": "Γ", "valence_split_off_energy_eV": 0.51, "valence_spin_splitting_meV": 0, "valence_spin_splitting_coefficient_α_eV_Å": 0, "conduction_spin_splitting_meV": 0, "conduction_spin_splitting_coefficient_α_eV_Å": 0}, "structure": {"cell": {"a": 7.526, "c": 19.068}, "sites": [["Hf", "9d", 0.5, 0, 0.5], ["Zr", "3b", 0, 0, 0.5], ["Se", "6c", 0, 0, 0.2483], ["Se", "18h", 0.1654, 0.8346, 0.0848]], "relaxed_in": "r²SCAN+rVV10", "starting_structure": "a calculated one from the Alexandria database"}, "ground_state": {"method": "r²SCAN+rVV10", "program": "dft", "energy_above_hull_meV_per_atom": 9, "magnetic_order": "none"}, "notes_on_the_results": {"notes": ["Without the coupling, the valence edge at Γ has three levels within 151 meV. With it, the second pair of levels there lies 104 meV lower than the first, and the third 582 meV lower. That fits one threefold level which the crystal field has split, with a split-off energy of 514 meV, though the levels' orbitals weren't examined.", "Without the coupling, the conduction edge at Γ has three levels within 35 meV. With it, the second pair of levels there lies 1.6 meV higher than the first, and the third 46 meV higher. The closest fit to one threefold level has a split-off energy of 24 meV. That doesn't count as a value, since the fit misses one of the levels by 6.7 meV.", "The remaining notes are on the crystal's structure and ground state.", "The crystal's relaxation began in space group C2/m with 12 atoms in the primitive cell, and ended within 0.03 Å of the higher symmetry of space group R-3m.", "At its size, the gap in r²SCAN+rVV10 is typically 20 to 40% too narrow, by our tests, and can be under half the real one."]}, "run_times": {"this_property": ["r²SCAN single point, 2 runs (12 atoms): 12 s (3×3×3 k-mesh) and 29 s (5×5×5 k-mesh) on 4 vCPUs (AMD EPYC).", "r²SCAN single point with band energies (12 atoms, 4×4×4 k-mesh, bands at 134 k-points): 21 s on 16 vCPUs (AMD EPYC).", "r²SCAN single point with band energies (12 atoms, 4×4×4 k-mesh, bands at 5 k-points): 19 s on 4 vCPUs (AMD EPYC).", "r²SCAN+SOC single point with band energies (12 atoms, 48 k-points, with a search for the band edges over many further k-points): 25 s on 16 vCPUs (AMD EPYC).", "Together these used 16 vCPU-minutes."]}}